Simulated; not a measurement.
{"material": "amorphous As₄₂Te₅₈", "nominal_atomic_percent": {"As": 42.0, "Te": 58.0}, "how_its_cells_were_made": "A learned potential (a NEP) cooled 6 melts of about 100 atoms (starting temperature 1200 K) at 0.7 K/ps, under 0.3 GPa, and another, PET-MAD, annealed them. VASP, in r²SCAN+rVV10 without spin, then relaxed each glass's atoms and volume at 0 K. The melts were cooled under a load, which was chosen to bring six trial glasses near their measured densities. So fast a quench leaves more disorder than a real glass has, and the composition may really crystallise or unmix.", "cell": "Number 1 of 6. One cell's values scatter about the glass's.", "atoms_in_the_cell": {"As": 42, "Te": 58}, "structure": {"method": "A learned potential's quench, last relaxed in r²SCAN+rVV10 by our DFT code.", "cubic_cell_side_angstrom": 14.742, "positions_angstrom": {"As": [[13.32, 8.62, 5.96], [5.26, 5.33, 7.05], [12.16, 10.07, 11.29], [2.67, 2.79, 7.26], [8.46, 11.91, 1.07], [1.27, 10.9, 0.73], [10.23, 0.07, 12.98], [11.61, 13.86, 0.08], [9.62, 8.25, 5.13], [13.9, 11.07, 2.08], [6.7, 6.56, 12.17], [0.25, 3.95, 12.37], [8.59, 11.09, 10.39], [13.44, 1.1, 8.16], [12.18, 5.62, 4.41], [11.85, 8.04, 4.04], [8.18, 13.5, 10.11], [6.15, 7.45, 6.12], [11.51, 5.17, 2.06], [3.37, 5.54, 2.66], [6.49, 13.06, 8.32], [0.6, 8.88, 4.41], [14.08, 8.53, 2.33], [14.28, 3.59, 1.91], [10.58, 5.53, 7.39], [3.77, 12.38, 10.32], [13.74, 9.83, 9.34], [0.4, 11.38, 4.21], [14.73, 14.72, 6.37], [3.93, 8.47, 5.82], [5.08, 10.27, 10.16], [0.36, 7.45, 12.34], [13.49, 2.05, 11.66], [8.21, 8.39, 13.09], [6.59, 7.28, 3.68], [12.8, 1.27, 0.58], [3.07, 4.89, 5.92], [1.24, 1.89, 5.39], [6.72, 10.71, 11.99], [5.88, 3.14, 10.0], [6.94, 10.6, 8.5], [1.08, 3.97, 8.79]], "Te": [[0.03, 5.5, 3.75], [1.47, 6.36, 7.43], [6.74, 3.87, 14.22], [4.78, 0.76, 10.07], [4.63, 9.62, 14.13], [3.77, 4.22, 11.17], [9.31, 4.72, 9.52], [2.22, 11.42, 12.23], [12.56, 11.13, 5.95], [0.74, 1.13, 9.81], [2.02, 2.76, 1.52], [4.75, 10.98, 5.83], [4.25, 6.98, 8.84], [5.04, 12.73, 0.47], [2.76, 11.55, 2.76], [9.61, 14.19, 1.8], [10.41, 13.56, 8.72], [5.64, 1.5, 0.49], [7.45, 1.75, 7.39], [3.05, 4.92, 0.09], [2.21, 11.99, 8.18], [10.31, 8.16, 7.65], [9.15, 6.17, 1.63], [13.59, 9.33, 13.36], [11.9, 13.78, 11.14], [4.21, 7.25, 12.67], [10.15, 6.71, 13.74], [6.6, 13.18, 12.91], [14.34, 0.22, 13.33], [13.55, 5.75, 10.99], [13.59, 3.63, 7.42], [10.34, 10.39, 2.02], [3.06, 0.02, 4.9], [9.7, 10.89, 5.05], [10.71, 2.53, 5.1], [1.27, 8.9, 10.32], [7.88, 14.0, 6.3], [1.52, 8.24, 0.8], [7.0, 7.42, 9.69], [9.97, 2.07, 8.81], [5.9, 4.8, 3.05], [6.88, 0.99, 2.92], [10.77, 7.89, 10.91], [11.08, 2.54, 13.35], [12.69, 14.7, 4.63], [10.07, 11.09, 13.91], [2.74, 13.66, 13.96], [14.43, 14.59, 2.49], [4.15, 8.21, 3.02], [8.95, 4.88, 5.41], [6.93, 8.63, 0.66], [10.53, 2.72, 2.34], [6.8, 10.68, 3.99], [14.53, 12.38, 9.39], [13.67, 4.94, 14.44], [7.74, 2.77, 11.92], [5.06, 1.93, 4.87], [3.39, 1.62, 12.39]]}}, "density": {"method": "The volume that VASP's r²SCAN+rVV10 gave after the learned potential's quench.", "known_error": "It was about 4% under the measured density in 32 chalcogenide glasses and films.", "g_per_cm3": 5.47}, "thermal_conductivity": {"method": "Calculated by the harmonic theory of Allen and Feldman, in r²SCAN+rVV10 without spin, by our plane-wave PAW DFT code. That relaxed the cell's atoms again at its volume, to 0.003 eV/Å, and found its force constants by perturbation theory, at 300 eV and Γ. They were interpolated to 4×4×4 wavevectors. The long-ranged forces of the Born charges are left out in this cell, where the filled and empty levels at that k-point, which may be a defect's, lie within 0.5 eV, and the levels there are smeared by 0.05 eV. A mode's diffusivity sums its couplings to the others by the heat flux, and we gave that sum's delta function a Gaussian's standard deviation of 0.3 meV, which is four spacings of the lower half of the modes. The modes have Bose–Einstein statistics, and the structure is frozen at every temperature. Anharmonicity, the long free paths of sound waves, any electrons' heat and a film's interfaces are left out.", "known_error": "It usually reads low, and it failed its check on changes. For about 35 chalcogenide glasses and films at room temperature, it gave a median of about 0.75 of the measured value, and 0.6 to 1.15 for eight in ten. Most bulk selenides read about 0.7, as did Ge₂Sb₂Te₅, the best-measured film, while one laboratory's films and two Te-rich glasses mostly read high. It followed the changes among bulk Ge–Ga–Se glasses, but among like tellurides it did worse than assuming none. Other temperatures are unchecked, and many such glasses soften or crystallise below 600 K.", "cautions": ["Some of these results are doubtful; see the notes after them."], "at_300_k_w_per_m_k": 0.137, "along_x_y_and_z_at_300_k_w_per_m_k": [0.141, 0.133, 0.137], "by_temperature_w_per_m_k": {"100 K": 0.13, "150 K": 0.134, "200 K": 0.136, "250 K": 0.137, "300 K": 0.137, "400 K": 0.137, "500 K": 0.138, "600 K": 0.138}, "notes_on_the_results": {"cautions": ["In this cell, some interpolated modes away from Γ are imaginary, and are left out."]}}, "run_times": ["r²SCAN+rVV10 relaxation, perturbation theory and Allen–Feldman sums in our DFT code (100 atoms): 1,345 s on 16 vCPUs (AMD EPYC)."]}